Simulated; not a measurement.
{"formula": "Li2MnI4", "space_group": "I-42m", "property": "effective masses", "method": {"name": "r²SCAN+U+rVV10 without spin–orbit coupling or phonons, as the bare bands' conductivity masses, averaged over each edge's carriers at 300 K", "program": "The DFT code and BoltzTraP2 26.3.1"}, "notes": ["A carrier's mass is the harmonic mean over directions.", "The distance to the next band is the least at one k-point, among the states within 0.1 eV of the edge.", "Spin–orbit coupling on its heavy atoms can change the masses markedly.", "The moments are held in their order, which a real crystal may have lost at 300 K. Another order, even of nearly the same energy, can halve or double a heavy mass.", "Values are capped at 50 mₑ. A heavier mass is only rough, and the interpolation's noise can make it far too light.", "These masses can depend strongly on the U, and with the same U two codes differed by a quarter in one of our tests. Real carriers in such a crystal may hop as small polarons, which are left out.", "The remaining notes are on the crystal's structure and ground state.", "In our tests on five chlorides and bromides, the gap in r²SCAN with a U was up to 1.5 eV too narrow.", "With spin–orbit coupling a gap in r²SCAN+U+rVV10 is usually too narrow, so it needn't be nearer the real one than the gap without.", "r²SCAN+U+rVV10 can choose the wrong magnetic order, or give one to a crystal that really has none."], "caution": "Some of these results are doubtful; see the notes after them.", "structure": {"cell": {"a": 6.868, "c": 10.464}, "sites": [["Li", "4c", 0, 0.5, 0], ["Mn", "2a", 0, 0, 0], ["I", "8i", 0.2416, 0.2416, 0.132]], "relaxed_in": "r²SCAN+U+rVV10 (U = 1.7 eV on Mn)", "starting_structure": "a calculated one from the Alexandria database"}, "values": {"electron_mass_mₑ": 29, "electron_masses_by_direction_mₑ": {"in the ab plane": 22, "along c": "over 50"}, "electron_density_of_states_mass_mₑ": 24, "effective_density_of_conduction_states_at_300_K_per_cm3": 2.9e+21, "distance_to_the_next_conduction_band_of_its_spin_eV": 0.0, "hole_mass_mₑ": 1.9, "hole_masses_by_direction_mₑ": {"in the ab plane": 2.2, "along c": 1.5}, "hole_density_of_states_mass_mₑ": 1.7, "effective_density_of_valence_states_at_300_K_per_cm3": 5.7e+19, "distance_to_the_next_valence_band_of_its_spin_eV": 0.12}, "ground_state": {"method": "r²SCAN+U+rVV10", "program": "dft", "energy_above_hull_meV_per_atom": 53, "magnetic_order": "antiferromagnetic"}, "notes_on_the_results": {"notes": ["Electrons: 22.0 mₑ in the ab plane and 79 along c, with a harmonic mean of 28.9. Their density-of-states mass, with all bands and valleys, is 23.7 mₑ. At the edge's own wavevector, the next band of its spin lies 0.07 eV higher. Among the states within 0.1 eV of the edge, that vertical distance falls to zero.", "The magnetic cell is twice as large as the crystal's primitive cell. That folds the bands, so the next band can be the same one, brought from another wavevector.", "The remaining notes are on the crystal's structure and ground state.", "The crystal's relaxation moved far from the starting structure.", "Another structure of this formula, one built by analogy in space group Cmmm, lies 52 meV per atom below the crystal."], "on_the_method": {"known_error": "We have no test on magnets or on bands as narrow as its electrons', whose masses depend strongly on the functional and the U, and whose real carriers often hop as small polarons."}}, "run_times": {"this_property": ["r²SCAN+U+rVV10 single point with band energies, 6 runs (14 atoms, 100 k-points, spin-polarised): from 15 s (bands at 1 k-point) to 2.2 min (bands at 320 k-points) on 16 vCPUs (AMD EPYC), summing to 6.9 min.", "BoltzTraP2, band interpolation and Boltzmann transport (14 atoms, 20 bands, 194 irreducible k-points): 4 s on 4 vCPUs (AMD EPYC).", "Together these used 1.8 vCPU-hours."]}}